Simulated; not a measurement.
{"fragment": "Pt(CO)", "formula": "PtCO", "face": "PtSi(011)", "about": "Part of a network of reactions for the thermal atomic layer deposition of PtSi on itself. The slab was cut from the crystal at rev-vdW-DF2's lattice (a = 5.657, b = 3.626, c = 5.967 Å), and is 8.2 Å thick, with its lowest 50% of atoms held and Si outermost. In rev-vdW-DF2 it had the lowest surface energy of 37 endings of 9 low-index faces that aren't polar, each in its smallest cell, at chemical potentials midway between those of the film's equilibria with its two neighbouring solids. In rev-vdW-DF2's tests of this slab with Cl, CO and an adatom, a finer k-mesh than the energies' moved an energy of adsorption by up to 0.02 eV (1.4%), and more held layers by 0.11 eV (9.7%), where the percentages are of those energies' mean size.", "method": "Plane-wave PAW DFT. rev-vdW-DF2 made the structures and vibrations, from starts that learned potentials proposed, and r²SCAN+rVV10, optB88-vdW and RPBE are single points on those structures. optB88-vdW is close kin to rev-vdW-DF2, so their agreement shows little, and RPBE has no dispersion, so it binds large fragments too weakly. A star marks what is adsorbed. Each fragment is alone in its cell on a clean face, where a film that grows is crowded and rough. Energies are electronic, with no zero-point energy unless they say so. The slab is Pt48Si48, with its lowest 48 atoms held, in a cell of 1.58 nm² by 25 Å, with a dipole correction. Its k-mesh is 2×2 shifted for structures and 2×2 shifted for energies, which are extrapolated from a Gaussian smearing of 0.2 eV. Each energy had a search for lower electronic states. rev-vdW-DF2's also tested for a magnet, and the other methods have spin only where it found one. Free molecules and solids were relaxed in rev-vdW-DF2 too, in cells and meshes of their own, and each method has one cutoff for them and the slab. Atoms count as bonded within 1.22 times the sum of their covalent radii plus 0.1 Å, and hollows of different stacking aren't told apart. Wavenumbers are with the slab held still, so by the reduced mass the stretch of a bond to one of its atoms is too low, by up to about half where that atom is much the lighter.", "search": "The learned potential PET-MAD relaxed 112 starts, which were made by docking it at random sites. It then tried 64 changes to the lowest. Another learned potential relaxed 144 more starts. DFT relaxed 3 of the proposed structures.", "known_errors": ["Against 9 binding energies of H, O and small molecules on Ru, Rh and Ir, derived from measurements, the mean absolute error was 0.33 eV (29% of the mean size) in rev-vdW-DF2, 0.49 (43%) in r²SCAN+rVV10, 0.33 (29%) in optB88-vdW and 0.29 (25%) in RPBE. In rev-vdW-DF2, all of them were too strong. RPBE's error is mostly that of NH₃ and two alkanes, which it binds too weakly or not at all. In rev-vdW-DF2, 7 differences between them of over 0.2 eV (0.61 on average) were 25% off, and 100% had the right sign. So rev-vdW-DF2 missed our pass mark (0.2 eV and 25%, with differences under 50% off and 85% right in sign). Trends between faces are barely tested. No measured case had a halogen, a precursor or a large ligand, or was on Mo or a compound.", "In all 26 whole reactions that were checked against tabulated enthalpies (of metal halides, carbonyls and RuO₄), all four methods put the way from the gaseous precursor to the film too far uphill, by a mean 1.6 to 1.9 eV a molecule (47% to 57% of the mean size). Their spread doesn't show this error, and how it's shared among the steps is unknown.", "A random 75 early fragments were searched again, about three times as hard and from another seed. In rev-vdW-DF2 that found a state over 0.1 eV lower (3% of a mean formation energy) in 6 of them, by at most 0.8 eV. The larger ones among them had had about 50 to 65 starts on PET-MAD, where later ones have 112."], "formation_energy_eV": {"reaction": "Pt(solid) + CH4(g) + H2O(g) → Pt(CO)* + 3 H2(g)", "rev-vdW-DF2": 1.19, "r²SCAN+rVV10": 1.29, "optB88-vdW": 1.12, "RPBE": 1.07, "range": "0.22 eV, 19% of their mean size (0.17 eV without RPBE)", "signs": "agree"}, "in_rev-vdW-DF2": {"bonded": "Pt to 2 Pt and 2 Si", "bonds_to_the_slab_Å": {"Pt1–Si(s)": [2.33, 2.34], "Pt1–Pt(s)": [2.76, 3.01]}, "own_bonds_Å": {"Pt1–C2": 1.88, "C2–O3": 1.15}, "bader_charge_e": -0.57, "bader_charges_e": {"Pt1": -0.48, "C2": 0.99, "O3": -1.08}, "work_function_eV": {"clean": 5.07, "with_it": 5.19}, "d_band_centre_of_the_bonded_atoms_when_clean_eV": -3.4, "largest_move_of_a_slab_atom_Å": 0.09, "wavenumbers_cm-1": "34 41 51 123 127 384 388 482 2024", "poses_and_their_eV_above_it_on_the_structures_mesh": [["Pt to 2 Pt and 2 Si", 0.0], ["Pt to 4 Pt and 2 Si", 0.26]], "structure_Å": "Pt1 0.00 0.00 1.37; C2 -0.48 0.15 3.18; O3 -0.80 0.24 4.28; Pt(s) 1.01 -0.33 -1.17; Pt(s) -1.72 0.57 -1.03; Si(s) 0.30 1.87 -0.01; Si(s) -0.96 -1.64 0.02"}, "run_times": ["a search for a fragment's poses with the learned potential PET-MAD (99 atoms): 892 s on 16 vCPUs (Intel Xeon).", "relaxations with a learned potential, and not DFT (99 atoms): 28 s on one shared H100.", "rev-vdW-DF2 relaxation of a slab, 4 runs (96 to 99 atoms): 43 to 1,180 s each on 16 vCPUs (AMD EPYC, Intel Xeon).", "rev-vdW-DF2 single point on a slab, with a search for lower electronic states, 3 runs (96 to 99 atoms): 25 to 641 s each on 16 vCPUs (AMD EPYC, Intel Xeon).", "r²SCAN+rVV10 single point on a slab, with a search for lower electronic states, 2 runs (96 to 99 atoms): 137 to 146 s each on 16 vCPUs (AMD EPYC).", "optB88-vdW single point on a slab, with a search for lower electronic states, 2 runs (96 to 99 atoms): 42 to 100 s each on 16 vCPUs (AMD EPYC, Intel Xeon).", "RPBE single point on a slab, with a search for lower electronic states, 2 runs (96 to 99 atoms): 25 to 33 s each on 16 vCPUs (AMD EPYC).", "rev-vdW-DF2 force constants of an adsorbate by finite differences in the DFT code (99 atoms): 642 s on 16 vCPUs (Intel Xeon)."]}